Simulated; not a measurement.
{"formula": "La12ZrIn3", "space_group": "P4/mmm", "property": "orbital make-up of the electronic states", "method": {"name": "r²SCAN, with Löwdin's projections of the states", "program": "our DFT code", "known_error": "In our tests on 61 crystals, our DFT code and VASP agreed within 0.05 eV on a centre and 1 point on a share nine times in ten, but another choice of orbitals often changes a share by 10 to 60% of itself, and typically moves a centre by 0.1 eV, or by 0.3 for an early metal's d and 0.7 for a metal's p."}, "notes": ["Our DFT code projects the states on free atoms' orbitals, made orthogonal by Löwdin's method, and our own script averages over energy, so counts and shares are approximate.", "A shell's centre is the mean energy of the middle 80% of its filled states, over all its element's atoms, and its marks are the means around their 10% and 90% points. Its count includes its share of the bonds, so a formally empty shell has one too.", "Energies are from the Fermi level, and states are counted down to −12 eV, or −17 for La 5d, Zr 4d, In 5s and In 5p. A shell may have gaps between its marks, so its centre is a mean and needn't be a level. Weight in a distant band can pull a mark far out, and the centre too.", "Densities of states are of both spins, and are converged to about 5%, except beside narrow peaks and in dips. Those at the Fermi level are averaged over about 0.1 eV, so beside a steep edge they take in its tail.", "The rest of the states lies in shells that aren't named, such as most elements' outer s, or in no orbital, as between the atoms. Most metals' empty p shells aren't projected on, so their neighbours' counts and shares take in part of that weight.", "The d shell of La is wide enough to take in part of the neighbours' states, so its weight in the filled states and at the Fermi level can be too high.", "The f shell of La is empty in the free atom, so its count is mixed in from other states, and its weight in the filled states and at the Fermi level depends much on the projection.", "These states are calculated without spin–orbit coupling, which would split In 5p."], "caution": "The crystal's structure or ground state is in some doubt; see the notes after the results.", "values": {"filled_shells": {"La 5d": {"electrons_per_atom": 2.3, "centre_eV": -1.02, "lower_mark_eV": -2.9, "upper_mark_eV": -0.2}, "La 4f": {"electrons_per_atom": 0.1, "centre_eV": -0.69, "lower_mark_eV": -1.8, "upper_mark_eV": -0.1}, "Zr 4d": {"electrons_per_atom": 2.8, "centre_eV": -0.82, "lower_mark_eV": -1.5, "upper_mark_eV": -0.2}, "In 5s": {"electrons_per_atom": 1.2, "centre_eV": -5.16, "lower_mark_eV": -5.5, "upper_mark_eV": -4.4}, "In 5p": {"electrons_per_atom": 2.1, "centre_eV": -1.2, "lower_mark_eV": -2.0, "upper_mark_eV": -0.3}}, "states_at_the_fermi_level_per_eV_per_atom": 1.21, "mean_states_per_eV_per_atom_in_ranges_from_the_fermi_level": {"−1.5 to 0 eV": 1.36, "−0.3 to 0 eV": 1.24, "0 to 0.3 eV": 1.17, "0 to 1.5 eV": 1.48}, "shares_at_the_fermi_level_percent": {"La 5d": 68, "Zr 4d": 8, "In 5p": 8, "La 4f": 7, "the rest": 8}, "states_at_the_fermi_level_per_eV_per_atom_of_its_element": {"La 5d": 1.1, "La 4f": 0.12, "Zr 4d": 1.57, "In 5s": 0.016, "In 5p": 0.52}}, "structure": {"cell": {"a": 5.066, "c": 20.438}, "sites": [["La", "1a", 0, 0, 0], ["La", "1b", 0, 0, 0.5], ["La", "2g", 0, 0, 0.2511], ["La", "4i", 0, 0.5, 0.1229], ["La", "4i", 0, 0.5, 0.375], ["Zr", "1c", 0.5, 0.5, 0], ["In", "1d", 0.5, 0.5, 0.5], ["In", "2h", 0.5, 0.5, 0.2519]], "relaxed_in": "r²SCAN", "starting_structure": "a calculated one from the Alexandria database"}, "ground_state": {"method": "r²SCAN", "program": "our DFT code", "energy_above_hull_meV_per_atom": 52, "magnetic_order": "ferrimagnetic", "kind_of_order_is_decided_in_this_method": false}, "notes_on_the_results": {"notes": ["Within 1.5 eV of the Fermi level the density of states, per eV and atom and averaged over about 0.1 eV, is highest (1.96) at +1.20 eV. Within 1.5 eV of the Fermi level it is lowest (1.10) at the lower end of that range.", "The remaining notes are on the crystal's structure and ground state.", "The magnetic order is undecided, since the lowest states are too close to rank with confidence. DFT often gives a metal weak moments that the real one lacks, so this one's may not be real."]}, "run_times": {"this_property": ["Our DFT code, r²SCAN single point with density of states, 3 runs (16 atoms, 676-point k-mesh for the density of states, spin-polarised): from 2.0 min (147 k-points) to 4.9 min (363 k-points) on 16 vCPUs, summing to 11 min."]}}